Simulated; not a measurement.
{"formula": "Na2BaFeV2O8", "space_group": "C2/m", "property": "effective masses", "method": {"name": "r²SCAN+U without spin–orbit coupling or phonons, as the bare bands' conductivity masses, averaged over each edge's carriers at 300 K", "program": "The DFT code and BoltzTraP2 26.3.1"}, "notes": ["A carrier's mass is the harmonic mean over directions.", "The distance to the next band is the least at one k-point, among the states within 0.1 eV of the edge.", "A density-of-states mass is that of one band with both spins which would hold as many carriers.", "The moments are held in their order, which a real crystal may have lost at 300 K. Another order, even of nearly the same energy, can halve or double a heavy mass.", "These masses can depend strongly on the U, and with the same U two codes differed by a quarter in one of our tests. Real carriers in such a crystal may hop as small polarons, which are left out.", "Coordinates of k are in the reciprocal axes of the conventional cell.", "The remaining notes are on the crystal's structure and ground state.", "In our tests on oxides, the gap in r²SCAN with a U missed measured ones by 0.5 eV on average, and was about as often too wide as too narrow.", "r²SCAN+U can choose the wrong magnetic order, or give one to a crystal that really has none.", "With a U, an order of the d orbitals can distort a crystal far more than it really does."], "caution": "Some of these results are doubtful; see the notes after them.", "structure": {"cell": {"a": 9.767, "b": 5.564, "c": 7.066, "beta": 90.02}, "sites": [["Na", "4i", 0.3366, 0, 0.6624], ["Ba", "2a", 0, 0, 0], ["Fe", "2c", 0, 0, 0.5], ["V", "4i", 0.333, 0, 0.2273], ["O", "4i", 0.1692, 0, 0.3132], ["O", "4i", 0.335, 0, 0.9883], ["O", "8j", 0.085, 0.2517, 0.683]], "relaxed_in": "r²SCAN+U (U = 2.5 eV on Fe and 1 eV on V)", "starting_structure": "a measured one from the Crystallography Open Database"}, "values": {"electron_mass_mₑ": 3.7, "electron_masses_by_direction_mₑ": {"along b": 1.6, "at 9° from the normal to the bc plane": 7.9, "at 9° from c": 13}, "electron_density_of_states_mass_mₑ": 2.6, "effective_density_of_conduction_states_at_300_K_per_cm3": 1e+20, "conduction_bottom_at": "Γ", "distance_to_the_next_conduction_band_of_its_spin_eV": 0.17, "distance_to_the_conduction_bottom_of_the_other_spin_eV": 0.2, "hole_mass_mₑ": 3.5, "hole_masses_by_direction_mₑ": {"along a": 2.0, "along b": 4.3, "along c": 7.8}, "hole_density_of_states_mass_mₑ": 2.2, "effective_density_of_valence_states_at_300_K_per_cm3": 8.1e+19, "valence_top_at": "zone-boundary point k = (1, 0, −0.5)", "distance_to_the_next_valence_band_of_its_spin_eV": 2.3, "distance_to_the_valence_top_of_the_other_spin_eV": 1.7}, "ground_state": {"method": "r²SCAN+U", "program": "dft", "energy_above_hull_meV_per_atom": 0, "magnetic_order": "ferromagnetic", "kind_of_order_is_decided_in_this_method": false}, "notes_on_the_results": {"notes": ["The remaining notes are on the crystal's structure and ground state.", "The crystal's structure is within 0.1 Å of space group P-3m1.", "The crystal's relaxation began in space group P-3m1 with 14 atoms in the primitive cell, and didn't keep that symmetry.", "The magnetic order is undecided, since the lowest states are too close to rank with confidence.", "The gap depends on the order: in r²SCAN+U and on the same k-points, another state, with opposed spins and no net moment, has a gap that is 0.07 eV wider."], "on_the_method": {"known_error": "We have no test on magnets or on bands as narrow as its electrons' and holes', whose masses depend strongly on the functional and the U, and whose real carriers often hop as small polarons."}}, "run_times": {"this_property": ["r²SCAN+U single point with band energies, 5 runs (14 atoms, 240 k-points, spin-polarised): from 23 s (bands at 86 k-points) to 41 s (bands at 320 k-points) on 16 vCPUs (AMD EPYC), summing to 2.6 min.", "BoltzTraP2, band interpolation and Boltzmann transport (14 atoms, 9 bands, 511 irreducible k-points): 13 s on 4 vCPUs (AMD EPYC).", "Together these used 42 vCPU-minutes."]}}